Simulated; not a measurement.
{"formula": "VCoB3", "space_group": "Cmcm", "property": "surface energy and work function", "of": {"face": "(0 0 1)", "termination": "VCoB3, with VCoB3 at 1.48 Å beneath it as cut"}, "method": {"name": "r²SCAN on a slab", "program": "dft", "known_error": "In our r²SCAN tests, work functions were 0.2 eV too low on average and up to 0.7 (37 faces of 16 crystals), and five elements' mean surface energies within 21% of measurement; compounds' are untested."}, "notes": ["The slab has no spin, so any moment that Co would take up at the face is left out.", "The surface stress is rough: in our test on one face of a metal, it went from 0.8 to 1.9 N/m with the mesh and the thickness.", "The slab is bare and stoichiometric. A learned potential (PET-OMat) chose its cut and starting positions, from which r²SCAN relaxed it. A reconstruction may have been missed, and no other thickness was tried."], "values": {"surface_energy_J_per_m2": 3.47, "work_function_eV": 5.31, "tensile_surface_stress_averaged_over_directions_N_per_m": 3.8, "outer_atoms_move_out_from_slab_middle_A": {"V": -0.1, "Co": -0.16, "B": {"least": -0.08, "greatest": 0.06}}}, "structure": {"cell": {"a": 2.989, "b": 17.376, "c": 2.965}, "sites": [["V", "4c", 0, 0.0747, 0.25], ["Co", "4c", 0, 0.7959, 0.25], ["B", "4c", 0, 0.3751, 0.25], ["B", "4c", 0, 0.4749, 0.25], ["B", "4c", 0, 0.6797, 0.25]], "relaxed_in": "r²SCAN", "starting_structure": "a calculated one from the Materials Project", "slab": {"atoms": 40, "thickness_A": 11.9, "surface_cell": {"a": 2.99, "b": 8.82, "gamma": 80.2}}}, "ground_state": {"method": "r²SCAN", "program": "dft", "energy_above_hull_meV_per_atom": 0, "magnetic_order": "none"}, "notes_on_the_results": {"notes": ["The cut breaks 30.8 V–B (2.27 to 2.28 Å), 15.4 Co–B (2.15 Å), 11.6 B–B (1.72 to 1.76 Å), 11.6 V–V (2.96 to 2.99 Å), 7.7 Co–Co (2.64 Å) and 7.7 V–Co (2.69 Å) bonds per nm², for the two new faces together."]}, "run_times": {"this_property": ["The learned potential PET-OMat, first guess at the structure, which DFT may not use (10 atoms): 9 s on 4 vCPUs (Intel Xeon).", "The learned potential PET-OMat, screening and relaxations of candidate slabs, 4 runs (at most 112 atoms): from 25 s (1 face) to 3.0 min (14 faces) on 16 vCPUs, summing to 5.0 min.", "r²SCAN relaxation in a fixed cell, 3 runs (cell with vacuum, 5 steps): from 18 s (20 atoms, 169 k-points) to 59 s (40 atoms, 65 k-points) on 16 vCPUs (AMD EPYC), summing to 1.7 min.", "r²SCAN single point, 5 runs: from 15 s (10 atoms, 3,059 k-points) to 47 s (40 atoms, 133 k-points, cell with vacuum) on 16 vCPUs (AMD EPYC), summing to 2.4 min.", "r²SCAN single point (10 atoms, 2,888 k-points): 43 s on 4 vCPUs (Intel Xeon 6975P-C).", "Together these used 2.5 vCPU-hours.", "These runs were for 3 cuts of its faces together."]}}